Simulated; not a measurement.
{"material": "amorphous Hf₉₄Y₆ oxide", "family": "amorphous high-κ oxides", "design": {"base": "Hf", "second": "Y", "second_percent": 6, "third": null, "third_percent": 0, "fourth": null, "fourth_percent": 0, "nitrogen": 0}, "nominal_atomic_percent": {"Hf": 31.65, "O": 66.33, "Y": 2.02}, "method": "One cell of this glass, which learned potentials quenched from the melt and DFT then relaxed. One cell's values scatter about the glass's. Springs kept the hot anions from pairing. So fast a quench leaves more disorder than a real glass has, and the composition may really crystallise or unmix. VASP then calculated the cells in r²SCAN+rVV10 at one k-point, without spin. A cell counts as relaxed if no force is over 0.15 eV/Å. A learned potential proposes how the ions follow a strain or a field, and directions in which it slides are pinned. That can leave one cell's modulus a fifth too high. The moduli are Voigt's averages, an upper bound. Neighbours are counted within 1.32 times the cation's usual distance to its three nearest anions, and their means are over the cations. The mean bond length averages each kind of bond's median. The formation energy is from the elements' crystals and molecules, whose runs had their own cutoff and k-meshes, with no correction. The electrons' responses are plain r²SCAN's. The spectrum is of independent electrons on a finer mesh, with the empty bands raised by HSE06's shift. Tauc's line is fitted where α is 30,000 to 200,000 per cm, and no gap is given where it ends well below the cells' lowest transitions. The index is at 633 nm, from ε∞ in a finite field, with that spectrum's dispersion.", "check_against_measurements": {"summary": "Against measurements on dense films and bulk glasses of oxides and oxynitrides, this method's mean error, and its root-mean-square error in a change, were: density 1% low and 5% (45 cases); Young's modulus 18% low and 21% (29 cases); index 1% high and 3% (34 cases); dielectric constant κ 3% low and 37% (76 cases); Tauc gap 13% low and 23% (31 cases, and 1 with no value). Over amorphous materials of all sorts, they were 1% high and 2% for 50 bond lengths, and 1% high and 13% for 53 coordination numbers. No formation energy or thermal conductivity was compared.", "properties": {"density": {"bar": "met", "least_change_taken_as_resolved": "12%"}, "Young's modulus": {"bar": "missed, with an error in a change of 21% (23% among films), against a bar of 11% and 64% for predicting no change", "least_change_taken_as_resolved": "26%"}, "refractive index": {"bar": "missed, with an error in a change of 4.1% among films, against a bar of 3.5% and 19% for predicting no change", "least_change_taken_as_resolved": "7%"}, "dielectric constant κ": {"bar": "missed, with an error in a change of 37% (45% among films), against a bar of 15% and 90% for predicting no change", "least_change_taken_as_resolved": "57%"}, "Tauc gap": {"bar": "missed, with an error in a change of 23%, against a bar of 9% and 39% for predicting no change", "least_change_taken_as_resolved": "26%"}, "mean bond length": {"bar": "missed, with an error in a change of 2.7% among films, against a bar of 2% and 22% for predicting no change", "least_change_taken_as_resolved": "4%"}, "mean coordination number": {"bar": "missed, with an error in a change of 13% (15% among films), against a bar of 10% and 69% for predicting no change", "least_change_taken_as_resolved": "17%"}}}, "atoms_in_the_cell": {"Hf": 32, "O": 67, "Y": 2}, "density_g_per_cm3": 9.221, "youngs_modulus_gpa": 115.704, "mean_coordination": 6.382, "mean_bond_length_angstrom": 2.112, "formation_energy_ev_per_atom": -3.722, "static_dielectric_constant": 18.802, "refractive_index": 2.084, "tauc_gap_ev": 5.434, "bulk_modulus_gpa": 123.975, "shear_modulus_gpa": 43.03, "electronic_dielectric_constant": 4.219, "hse06_gap_between_levels_at_gamma_ev": 5.128, "failures": [], "structure_from_the_learned_potential": {"cubic_cell_side_angstrom": 10.818, "positions_angstrom": {"Hf": [[8.03, 8.438, 9.993], [1.19, 3.984, 7.448], [5.468, 0.33, 6.357], [4.739, 5.722, 5.939], [2.253, 2.18, 1.791], [10.629, 6.073, 5.673], [8.223, 0.528, 8.613], [4.561, 5.159, 1.647], [9.783, 5.392, 9.42], [9.309, 6.204, 2.135], [0.098, 9.383, 8.003], [2.474, 6.561, 8.755], [10.644, 3.232, 3.882], [6.858, 3.006, 10.229], [8.992, 1.064, 1.234], [8.189, 9.035, 2.771], [4.489, 8.69, 0.861], [4.115, 2.849, 7.866], [5.843, 0.62, 2.326], [4.372, 2.647, 4.431], [5.199, 8.717, 8.324], [5.267, 8.631, 4.069], [3.801, 0.57, 9.943], [5.717, 5.939, 9.358], [0.277, 1.558, 9.657], [10.817, 9.002, 4.628], [2.339, 7.604, 2.997], [1.287, 5.182, 1.003], [0.994, 9.888, 1.059], [8.408, 1.136, 4.615], [7.314, 4.071, 3.795], [1.683, 1.021, 5.504]], "O": [[1.332, 5.974, 7.089], [9.545, 5.276, 7.264], [1.978, 2.298, 3.866], [8.972, 1.936, 10.179], [9.941, 5.026, 0.596], [5.362, 9.02, 6.267], [7.142, 8.013, 4.317], [5.01, 7.031, 1.936], [5.163, 4.311, 3.366], [8.126, 10.39, 10.498], [2.549, 0.342, 0.895], [9.017, 2.492, 2.843], [1.63, 8.271, 8.414], [10.041, 7.975, 6.367], [9.633, 5.114, 3.97], [8.511, 3.083, 5.319], [9.617, 7.328, 9.538], [1.058, 5.69, 9.871], [6.2, 9.291, 2.191], [10.213, 0.708, 8.019], [2.748, 5.738, 2.374], [0.536, 6.76, 1.96], [7.579, 0.409, 6.365], [5.776, 4.606, 0.079], [9.838, 10.035, 1.729], [0.572, 4.114, 5.53], [6.632, 5.182, 5.425], [0.463, 10.212, 9.905], [5.064, 10.742, 0.583], [5.394, 2.386, 6.276], [6.915, 7.414, 8.143], [4.337, 6.849, 7.71], [2.917, 4.396, 8.37], [6.455, 2.185, 3.88], [2.234, 1.822, 9.576], [9.012, 9.929, 4.678], [10.753, 3.459, 8.89], [10.524, 1.354, 4.772], [0.261, 1.374, 0.94], [6.379, 10.294, 8.335], [3.843, 9.338, 9.655], [3.918, 6.344, 10.268], [6.963, 1.898, 1.054], [7.257, 2.285, 8.357], [3.757, 9.117, 2.85], [0.727, 3.635, 2.154], [2.983, 3.782, 0.881], [1.15, 7.274, 4.643], [4.974, 2.306, 9.69], [4.088, 0.663, 7.874], [3.652, 4.137, 5.689], [2.359, 8.355, 0.955], [2.099, 2.257, 6.958], [7.782, 4.801, 9.38], [8.852, 9.373, 8.223], [1.214, 9.517, 3.149], [4.163, 1.809, 2.539], [8.348, 7.754, 1.136], [5.747, 10.623, 4.336], [9.584, 7.734, 3.536], [0.949, 10.064, 6.193], [4.035, 7.06, 4.649], [5.998, 7.978, 10.262], [7.574, 5.178, 2.24], [5.517, 4.546, 7.877], [3.63, 0.804, 5.22], [7.854, 0.268, 2.792]], "Y": [[7.657, 4.054, 7.109], [7.85, 8.704, 6.326]]}}, "structure_relaxed_by_dft": {"cubic_cell_side_angstrom": 10.782, "positions_angstrom": {"Hf": [[8.013, 8.412, 9.955], [1.171, 3.988, 7.409], [5.452, 0.328, 6.343], [4.722, 5.698, 5.939], [2.236, 2.166, 1.777], [10.609, 6.068, 5.622], [8.191, 0.536, 8.572], [4.518, 5.149, 1.628], [9.755, 5.382, 9.381], [9.286, 6.184, 2.131], [0.08, 9.33, 7.977], [2.475, 6.543, 8.729], [10.602, 3.198, 3.877], [6.834, 2.994, 10.203], [8.96, 1.051, 1.229], [8.157, 8.994, 2.76], [4.471, 8.677, 0.858], [4.082, 2.843, 7.839], [5.814, 0.616, 2.324], [4.369, 2.648, 4.414], [5.186, 8.684, 8.3], [5.243, 8.596, 4.051], [3.792, 0.564, 9.902], [5.716, 5.911, 9.337], [0.273, 1.553, 9.625], [0.008, 8.991, 4.608], [2.374, 7.569, 2.996], [1.279, 5.167, 1.002], [0.994, 9.835, 1.053], [8.353, 1.118, 4.601], [7.305, 4.058, 3.755], [1.691, 0.997, 5.479]], "O": [[1.356, 5.974, 7.039], [9.555, 5.244, 7.238], [1.944, 2.263, 3.845], [8.94, 1.932, 10.143], [9.912, 5.012, 0.589], [5.352, 8.98, 6.251], [7.112, 7.951, 4.293], [4.903, 7.037, 2.016], [5.15, 4.295, 3.336], [8.103, 10.357, 10.474], [2.541, 0.33, 0.872], [8.962, 2.488, 2.835], [1.637, 8.253, 8.378], [10.007, 7.949, 6.352], [9.579, 5.084, 3.948], [8.497, 3.065, 5.298], [9.627, 7.338, 9.468], [1.049, 5.68, 9.827], [6.18, 9.251, 2.174], [10.183, 0.705, 7.982], [2.714, 5.679, 2.41], [0.543, 6.759, 1.949], [7.565, 0.409, 6.376], [5.759, 4.582, 0.092], [9.805, 9.986, 1.73], [0.586, 4.12, 5.484], [6.604, 5.166, 5.4], [0.444, 10.17, 9.873], [5.05, 10.709, 0.576], [5.385, 2.378, 6.256], [6.905, 7.394, 8.121], [4.329, 6.826, 7.706], [2.901, 4.394, 8.336], [6.436, 2.177, 3.862], [2.233, 1.83, 9.527], [8.963, 9.884, 4.657], [10.714, 3.456, 8.879], [10.477, 1.319, 4.757], [0.265, 1.357, 0.943], [6.33, 10.287, 8.34], [3.828, 9.293, 9.635], [3.906, 6.298, 10.28], [6.932, 1.886, 1.057], [7.23, 2.297, 8.324], [3.744, 9.16, 2.853], [0.712, 3.615, 2.136], [2.974, 3.772, 0.87], [1.16, 7.27, 4.622], [4.961, 2.295, 9.653], [4.051, 0.661, 7.836], [3.633, 4.12, 5.67], [2.365, 8.311, 0.959], [2.081, 2.257, 6.922], [7.744, 4.818, 9.351], [8.793, 9.352, 8.192], [1.221, 9.508, 3.138], [4.14, 1.8, 2.531], [8.333, 7.723, 1.123], [5.791, 10.583, 4.338], [9.557, 7.692, 3.547], [0.954, 10.016, 6.183], [4.006, 7.047, 4.655], [5.977, 7.933, 10.238], [7.54, 5.171, 2.198], [5.488, 4.538, 7.834], [3.64, 0.797, 5.192], [7.825, 0.257, 2.773]], "Y": [[7.636, 4.043, 7.068], [7.826, 8.653, 6.289]]}}, "run_times": ["melt and quench on the learned potential PET-MAD-S 1.6 (with VASP's single points, to correct its pressure), 6 runs (101 atoms): 7,618 to 12,310 s each on 4 vCPUs (AMD EPYC).", "r²SCAN+rVV10 relaxation in VASP, 6 runs (101 atoms): 448 to 2,681 s each on 16 vCPUs (AMD EPYC).", "r²SCAN response to a field in VASP, 4 runs (101 atoms): 1,623 to 1,997 s each on 16 vCPUs (AMD EPYC).", "r²SCAN+rVV10 force constants in VASP, 4 runs (101 atoms): 537 to 1,081 s each on 16 vCPUs (AMD EPYC, Intel Xeon).", "r²SCAN+rVV10 elastic constants in VASP, 6 runs (101 atoms): 908 to 1,448 s each on 16 vCPUs (AMD EPYC, Intel Xeon).", "HSE06 levels in VASP, 4 runs (101 atoms): 305 to 379 s each on 16 vCPUs (AMD EPYC).", "r²SCAN optical spectrum in VASP, 4 runs (101 atoms): 594 to 1,017 s each on 16 vCPUs (AMD EPYC)."]}